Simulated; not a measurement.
{"formula": "SrLaCuTeS2", "space_group": "Cmcm", "property": "Bader charges", "method": {"name": "r²SCAN+rVV10, with Bader's analysis of the density", "program": "our DFT code", "known_error": "In our tests on over 100 crystals, our DFT code's and VASP's mean charges of an element differed by 0.01 e in the median, and by about 0.3 e at most, in perchlorates, where our DFT code's match a calculation with all the electrons."}, "notes": ["A Bader charge is not an oxidation state: in a salt it's usually smaller, and in an alloy it also counts how the atoms share the space.", "Our own script averages the atoms' charges, and gives any maximum of the density on a bond between two like atoms of a non-metal or metalloid to those atoms.", "The values leave out spin–orbit coupling.", "The remaining notes are on the crystal's structure and ground state.", "r²SCAN+rVV10 puts Cu's and Ag's filled d levels too high, so such a compound's gap is typically 0.6 to 1.1 eV too narrow, and can close."], "values": {"mean_charges_e": {"Sr": 1.53, "La": 1.84, "Cu": 0.26, "Te": -1.07, "S": -1.28}, "mean_basin_volumes_Å3": {"Sr": 20.2, "La": 21.6, "Cu": 14.8, "Te": 42.1, "S": 33.4}}, "structure": {"cell": {"a": 4.138, "b": 13.833, "c": 11.564}, "sites": [["Sr", "4c", 0, 0.2147, 0.25], ["La", "4a", 0, 0, 0], ["Cu", "4c", 0, 0.5202, 0.25], ["Te", "4c", 0, 0.9012, 0.25], ["S", "8f", 0, 0.3767, 0.5912]], "relaxed_in": "r²SCAN+rVV10", "starting_structure": "a calculated one from the Open Quantum Materials Database"}, "ground_state": {"method": "r²SCAN+rVV10", "program": "our DFT code", "energy_above_hull_meV_per_atom": 80, "magnetic_order": "none"}, "run_times": {"this_property": ["Our DFT code, r²SCAN+rVV10 single point with Bader charges (12 atoms, 108 k-points): 32 s on 4 vCPUs (AMD EPYC)."]}}